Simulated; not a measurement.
{"formula": "C11H11ClN2O3", "space_group": "P-1", "property": "electric field gradients and quadrupole couplings", "method": {"name": "r²SCAN+rVV10", "program": "dft", "known_error": "In our tests on 74 crystals, 83 quadrupole couplings of various elements lay typically 10% from the measured ones, and within 25% four times in five, though small ones can be far off."}, "notes": ["The gradients are for atoms at rest. Vzz is the tensor's principal value of largest size. A coupling is the size of eQVzz/h, for the isotope's tabulated quadrupole moment Q (Stone, IAEA, INDC(NDS)-0833, 2021). A site's number counts its element's sites in the structure's order.", "Our tests had no ²H, and no ¹⁴N in a molecule. Where water or a CH₃, NH₃ or NH₄ group turns, a measured coupling is an average, and can be far smaller.", "The remaining notes are on the crystal's structure and ground state.", "In a crystal of molecules, the gap in r²SCAN+rVV10 was typically 35 to 45% narrower than by G₀W₀ in our tests."], "caution": "Some of these results are doubtful; see the notes after them.", "values": {"sites": {"C1": {"Vzz_1e21_V_per_m2": -3.43, "asymmetry": 0.02}, "C2": {"Vzz_1e21_V_per_m2": 1.47, "asymmetry": 0.22}, "C3": {"Vzz_1e21_V_per_m2": 1.25, "asymmetry": 0.08}, "C4": {"Vzz_1e21_V_per_m2": 2.19, "asymmetry": 0.79}, "C5": {"Vzz_1e21_V_per_m2": -3.51, "asymmetry": 0.08}, "C6": {"Vzz_1e21_V_per_m2": -2.26, "asymmetry": 0.86}, "C7": {"Vzz_1e21_V_per_m2": 4.26, "asymmetry": 0.48}, "C8": {"Vzz_1e21_V_per_m2": -3.12, "asymmetry": 0.08}, "C9": {"Vzz_1e21_V_per_m2": 1.4, "asymmetry": 0.16}, "C10": {"Vzz_1e21_V_per_m2": 4.85, "asymmetry": 0.15}, "C11": {"Vzz_1e21_V_per_m2": 4.71, "asymmetry": 0.1}, "H1": {"Vzz_1e21_V_per_m2": 2.94, "asymmetry": 0.09, "isotope": "2H", "quadrupole_coupling_size_MHz": 0.203, "highest_NQR_line_MHz": 0.157}, "H2": {"Vzz_1e21_V_per_m2": 2.97, "asymmetry": 0.09, "isotope": "2H", "quadrupole_coupling_size_MHz": 0.205, "highest_NQR_line_MHz": 0.159}, "H3": {"Vzz_1e21_V_per_m2": 2.58, "asymmetry": 0.07, "isotope": "2H", "quadrupole_coupling_size_MHz": 0.178, "highest_NQR_line_MHz": 0.137}, "H4": {"Vzz_1e21_V_per_m2": 2.72, "asymmetry": 0.08, "isotope": "2H", "quadrupole_coupling_size_MHz": 0.188, "highest_NQR_line_MHz": 0.145}, "H5": {"Vzz_1e21_V_per_m2": 2.71, "asymmetry": 0.08, "isotope": "2H", "quadrupole_coupling_size_MHz": 0.187, "highest_NQR_line_MHz": 0.144}, "H6": {"Vzz_1e21_V_per_m2": 2.7, "asymmetry": 0.07, "isotope": "2H", "quadrupole_coupling_size_MHz": 0.187, "highest_NQR_line_MHz": 0.143}, "H7": {"Vzz_1e21_V_per_m2": 2.68, "asymmetry": 0.08, "isotope": "2H", "quadrupole_coupling_size_MHz": 0.185, "highest_NQR_line_MHz": 0.142}, "H8": {"Vzz_1e21_V_per_m2": 2.67, "asymmetry": 0.04, "isotope": "2H", "quadrupole_coupling_size_MHz": 0.184, "highest_NQR_line_MHz": 0.14}, "H9": {"Vzz_1e21_V_per_m2": 2.69, "asymmetry": 0.09, "isotope": "2H", "quadrupole_coupling_size_MHz": 0.186, "highest_NQR_line_MHz": 0.144}, "H10": {"Vzz_1e21_V_per_m2": 2.85, "asymmetry": 0.08, "isotope": "2H", "quadrupole_coupling_size_MHz": 0.197, "highest_NQR_line_MHz": 0.152}, "H11": {"Vzz_1e21_V_per_m2": 2.77, "asymmetry": 0.09, "isotope": "2H", "quadrupole_coupling_size_MHz": 0.192, "highest_NQR_line_MHz": 0.148}, "O1": {"Vzz_1e21_V_per_m2": 17.1, "asymmetry": 0.67, "isotope": "17O", "quadrupole_coupling_size_MHz": 10.6, "highest_NQR_line_MHz": 2.96}, "O2": {"Vzz_1e21_V_per_m2": 17.0, "asymmetry": 0.73, "isotope": "17O", "quadrupole_coupling_size_MHz": 10.5, "highest_NQR_line_MHz": 2.92}, "O3": {"Vzz_1e21_V_per_m2": 16.7, "asymmetry": 0.21, "isotope": "17O", "quadrupole_coupling_size_MHz": 10.3, "highest_NQR_line_MHz": 3.07}, "N1": {"Vzz_1e21_V_per_m2": -7.61, "asymmetry": 0.16, "isotope": "14N", "quadrupole_coupling_size_MHz": 3.76, "highest_NQR_line_MHz": 2.97}, "N2": {"Vzz_1e21_V_per_m2": 12.4, "asymmetry": 0.6, "isotope": "14N", "quadrupole_coupling_size_MHz": 6.12, "highest_NQR_line_MHz": 5.5}, "Cl": {"Vzz_1e21_V_per_m2": 37.7, "asymmetry": 0.01, "Vzz_axis": "towards a neighbouring C", "isotope": "35Cl", "quadrupole_coupling_size_MHz": 74.5, "highest_NQR_line_MHz": 37.2}}}, "structure": {"cell": {"a": 7.387, "b": 8.297, "c": 9.36, "alpha": 82.67, "beta": 75.97, "gamma": 71.91}, "sites": [["C", "2i", 0.0283, 0.1377, 0.1688], ["C", "2i", 0.0287, 0.9826, 0.7269], ["C", "2i", 0.0674, 0.6889, 0.8174], ["C", "2i", 0.181, 0.9258, 0.6063], ["C", "2i", 0.2191, 0.6355, 0.6967], ["C", "2i", 0.2406, 0.0502, 0.4951], ["C", "2i", 0.252, 0.4613, 0.3444], ["C", "2i", 0.2603, 0.2813, 0.3859], ["C", "2i", 0.2761, 0.7538, 0.5897], ["C", "2i", 0.2688, 0.3467, 0.7865], ["C", "2i", 0.2857, 0.9253, 0.0344], ["H", "2i", 0.0433, 0.883, 0.2645], ["H", "2i", 0.0186, 0.6006, 0.9016], ["H", "2i", 0.1056, 0.5448, 0.3833], ["H", "2i", 0.1164, 0.3502, 0.8008], ["H", "2i", 0.1939, 0.8486, 0.0238], ["H", "2i", 0.2963, 0.3687, 0.8908], ["H", "2i", 0.352, 0.8768, 0.1296], ["H", "2i", 0.3539, 0.495, 0.3935], ["H", "2i", 0.3626, 0.224, 0.7481], ["H", "2i", 0.3944, 0.7115, 0.4959], ["H", "2i", 0.3981, 0.9212, 0.9344], ["O", "2i", 0.1751, 0.0996, 0.0486], ["O", "2i", 0.3178, 0.4698, 0.674], ["O", "2i", 0.3872, 0.1603, 0.3009], ["N", "2i", 0.1647, 0.2231, 0.5059], ["N", "2i", 0.3734, 0.0054, 0.3742], ["Cl", "2i", 0.3237, 0.5002, 0.1499]], "relaxed_in": "r²SCAN+rVV10", "starting_structure": "a measured one from the Crystallography Open Database"}, "ground_state": {"method": "r²SCAN+rVV10", "program": "dft", "energy_above_hull_meV_per_atom": 345, "magnetic_order": "none"}, "notes_on_the_results": {"notes": ["By Löwdin's projections, Cl's p orbital along the axis of Vzz holds 1.26 electrons, and the two across it 1.96 each on average. These counts move charge from anions to cations, so they compare only between sites with like neighbours, and to about 0.03 electron. In our tests such counts followed large changes of a gradient, but not always those of about 10%.", "Where the asymmetry is near 1, Vzz's sign and axis say little.", "The remaining notes are on the crystal's structure and ground state.", "Its volume ends 8% smaller and its cell's a ends 6% shorter than in the measured structure from which it began. The calculation leaves out thermal and zero-point expansion."]}, "run_times": {"this_property": ["r²SCAN+rVV10 single point with electric field gradients (56 atoms, 80 k-points): 24 s on 16 vCPUs (AMD EPYC).", "r²SCAN+rVV10 single point (56 atoms, 80 k-points): 36 s on 16 vCPUs (AMD EPYC).", "Together these used 16 vCPU-minutes."]}}